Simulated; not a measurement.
{"formula": "NiRuTeO6", "space_group": "P-31c", "property": "plasma frequency and Fermi velocity", "method": {"name": "r²SCAN+U (U = 2.4 eV on Ni)", "program": "The DFT code and BoltzTraP2 26.3.1", "known_error": "In our tests on 28 metals, its plasma frequencies missed the measured ones by 13% in the median and were mostly too high, most of all in the magnets Fe and FeSn, at 1.7 and 2.6 times the measured."}, "notes": ["BoltzTraP2 interpolated the bands from 357 irreducible k-points. The sums over the Fermi surface are at 300 K, without spin–orbit coupling. The plasma frequency is Drude's, unscreened. All electrons are taken to have one mean free path λ, which isn't calculated. Correlations that make electrons heavier are left out.", "These figures depend on the U, and this method can leave a real Mott insulator metallic.", "These are the figures of the magnetic order that is given, and can change much with that order.", "The remaining notes are on the crystal's structure and ground state.", "The magnetic orders were compared without spin–orbit coupling, which is strong on Ru, and can change which is lowest.", "r²SCAN+U can choose the wrong magnetic order, or give one to a crystal that really has none."], "caution": "Some of these results are doubtful; see the notes after them.", "structure": {"cell": {"a": 5.115, "c": 8.743}, "sites": [["Ni", "2b", 0, 0, 0], ["Ru", "2c", "1/3", "2/3", 0.25], ["Te", "2d", "2/3", "1/3", 0.25], ["O", "12i", 0.0032, 0.3498, 0.6309]], "relaxed_in": "r²SCAN+U (U = 2.4 eV on Ni)", "starting_structure": "a calculated one from the Alexandria database"}, "values": {"plasma_frequency_eV": 0.66, "rms_fermi_velocity_1e5_m_per_s": 1.44, "resistivity_times_mean_free_path_1e-16_ohm_m2": 171, "lowest_plasma_frequency_eV": 0.32, "highest_plasma_frequency_eV": 0.78, "resistivity_times_mean_free_path_along_best_axis_1e-16_ohm_m2": 126, "resistivity_times_mean_free_path_along_worst_axis_1e-16_ohm_m2": 589, "spin_polarisation_of_current_percent": 100}, "ground_state": {"method": "r²SCAN+U", "program": "dft", "energy_above_hull_meV_per_atom": 73, "magnetic_order": "ferrimagnetic"}, "notes_on_the_results": {"notes": ["The plasma frequency is 0.78 eV in the ab plane and 0.32 along c, with a root mean square of 0.66.", "The resistivity times λ is 126 × 10⁻¹⁶ Ω m² in the ab plane and 589 along c, with a harmonic mean of 171.", "The mean plasma frequency is 0.66 eV for the spin of the positive moments and 0.00 eV for the spin of the negative moments, which add in squares. In these sums the two spins have 0.09 and 0.00 states per eV and atom. With one relaxation time, the current's spin polarisation is 100%, in favour of the spin of the positive moments.", "In this method it has few carriers, whose number rests on a slight overlap of the bands, so these figures are only rough.", "The remaining notes are on the crystal's structure and ground state.", "The Ru ions lie on a symmetry axis and, by a rough count from the net moment, may have their d level partly filled, and no run started from a Jahn–Teller distortion that alternates from ion to ion. So r²SCAN+U could have missed a gap that needs such a distortion, or an order of the orbitals or charges.", "The crystal comes out as a metal with its U, which suits insulators: a U favours moments, and an order of charges or orbitals that would open a gap can be missed."]}, "run_times": {"this_property": ["r²SCAN+U single point with band energies, 5 runs (18 atoms, 600 k-points, spin-polarised): from 22 s (bands at 62 k-points) to 48 s (bands at 320 k-points) on 16 vCPUs (AMD EPYC), summing to 2.8 min.", "BoltzTraP2, band interpolation and Boltzmann transport, 3 runs (18 atoms, 6 bands): from 3 s (62 irreducible k-points) to 3 s (357 irreducible k-points) on 4 vCPUs (AMD EPYC), summing to 9 s.", "Together these used 46 vCPU-minutes."]}}